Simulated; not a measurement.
{"material": "amorphous Nb₃₅Al₇Te₅₈ oxide", "nominal_atomic_percent": {"Al": 2.23, "Nb": 11.15, "O": 68.15, "Te": 18.47}, "how_its_cells_were_made": "The learned potential PET-MAD-S 1.6 cooled 6 melts of about 102 atoms (starting temperature 3200 to 3600 K) at 70 to 78 K/ps, with its pressure corrected to DFT's, to 45% of their starting temperature, and then to 300 K in a few ps. VASP, in r²SCAN+rVV10 without spin, then relaxed each glass's atoms and volume at 0 K. Springs kept the hot anions from pairing. So fast a quench leaves more disorder than a real glass has, and the composition may really crystallise or unmix.", "cell": "Number 4 of 6. One cell's values scatter about the glass's.", "atoms_in_the_cell": {"Al": 3, "Nb": 11, "O": 70, "Te": 19}, "structure": {"method": "A learned potential's quench, last relaxed in r²SCAN+rVV10 by our DFT code.", "cubic_cell_side_angstrom": 11.496, "positions_angstrom": {"Al": [[9.53, 1.92, 7.18], [11.23, 7.72, 7.85], [6.02, 1.77, 2.89]], "Nb": [[6.53, 8.89, 10.58], [2.93, 1.04, 4.05], [0.1, 10.91, 5.78], [7.88, 3.84, 4.79], [9.83, 5.97, 0.56], [8.85, 8.37, 3.3], [5.42, 4.43, 6.82], [3.99, 4.3, 4.02], [5.09, 2.45, 9.07], [11.4, 4.71, 8.49], [2.64, 8.75, 3.58]], "O": [[2.66, 10.88, 3.21], [2.61, 4.48, 2.84], [8.54, 10.1, 4.46], [10.62, 9.25, 6.68], [1.69, 0.64, 5.46], [10.96, 7.35, 11.26], [10.9, 4.99, 1.59], [1.28, 3.53, 0.53], [2.42, 2.87, 4.99], [7.88, 7.95, 11.18], [5.39, 3.86, 10.55], [5.81, 3.64, 5.12], [2.34, 7.19, 4.52], [7.45, 2.61, 3.41], [9.86, 7.45, 4.62], [4.0, 3.37, 7.87], [9.93, 2.52, 10.66], [9.72, 3.63, 8.09], [2.82, 9.76, 0.38], [3.72, 5.68, 0.12], [11.25, 1.87, 6.48], [5.32, 4.36, 2.06], [0.56, 6.35, 8.82], [9.59, 8.14, 8.69], [0.85, 4.26, 6.81], [9.92, 10.8, 9.05], [3.75, 4.94, 5.77], [6.46, 1.17, 10.33], [7.78, 5.77, 9.1], [4.84, 10.35, 9.76], [4.97, 6.07, 3.87], [10.13, 5.12, 10.07], [6.48, 3.5, 8.15], [9.65, 0.08, 6.55], [3.19, 7.54, 2.06], [8.3, 4.94, 0.19], [11.06, 1.97, 1.45], [3.96, 1.58, 10.32], [2.89, 8.82, 8.2], [9.2, 7.23, 1.91], [5.69, 1.76, 1.18], [6.41, 8.14, 8.79], [9.76, 4.59, 4.71], [7.59, 5.35, 3.38], [10.35, 6.22, 6.95], [4.56, 9.29, 3.19], [10.83, 0.17, 4.04], [3.23, 11.41, 7.85], [1.02, 7.63, 6.6], [7.05, 8.02, 3.44], [0.99, 9.67, 4.87], [4.99, 8.07, 11.49], [5.61, 0.97, 7.85], [7.47, 10.35, 9.33], [0.38, 8.89, 9.2], [5.47, 6.22, 7.5], [0.11, 10.3, 11.4], [8.49, 2.51, 5.89], [4.42, 2.32, 3.51], [8.42, 1.4, 8.53], [1.98, 1.78, 2.54], [6.64, 10.48, 0.3], [1.07, 9.04, 2.34], [6.34, 0.01, 3.2], [7.33, 5.12, 6.27], [4.44, 0.15, 5.03], [0.81, 3.37, 9.47], [9.52, 9.92, 2.17], [3.49, 9.14, 5.53], [0.78, 11.04, 7.61]], "Te": [[10.34, 8.99, 10.47], [4.97, 10.71, 7.91], [0.72, 3.27, 2.37], [1.91, 10.3, 8.92], [5.59, 10.26, 4.42], [1.56, 2.43, 6.7], [9.14, 11.45, 3.26], [2.87, 7.59, 6.49], [8.32, 0.39, 10.09], [9.06, 9.97, 7.51], [10.94, 5.95, 5.18], [0.23, 2.17, 11.02], [7.31, 6.83, 7.64], [8.52, 4.06, 9.81], [4.21, 3.91, 0.53], [3.17, 7.63, 0.2], [6.25, 6.24, 2.5], [5.15, 0.28, 0.06], [1.37, 10.59, 1.29]]}}, "density": {"method": "The volume that VASP's r²SCAN+rVV10 gave after the learned potential's quench.", "known_error": "It was 4% from the measured density (root mean square) in 45 oxide glasses and dense films.", "g_per_cm3": 5.08}, "thermal_conductivity": {"method": "Calculated by the harmonic theory of Allen and Feldman, in r²SCAN+rVV10 without spin, by our plane-wave PAW DFT code. That relaxed the cell's atoms again at its volume, to 0.003 eV/Å, and found its force constants by perturbation theory, at 500 eV and Γ. They were interpolated to 4×4×4 wavevectors, with the long-ranged forces of the Born charges. A mode's diffusivity sums its couplings to the others by the heat flux, and we gave that sum's delta function a Gaussian's standard deviation of 1 meV, which is four spacings of the lower half of the modes. The modes have Bose–Einstein statistics, and the structure is frozen at every temperature. Anharmonicity, the long free paths of sound waves, any electrons' heat and a film's interfaces are left out.", "known_error": "It usually reads low, and it failed its check on films. For about 55 bulk oxide glasses at room temperature, it gave a median 0.8 of the measured value, and 0.65 to 1.1 for eight in ten. About a quarter of those were measured as diffusivities, which we multiplied by our own heat capacities. For 19 oxide and nitride films the median was 0.8 too, but that range was 0.5 to 1.6, and it predicted the changes between one laboratory's films no better than assuming none. In–Zn and In–Ga–Zn oxides read 0.45 to 0.75, and no oxide of Hf or Zr could be checked. Other temperatures are nearly unchecked, and the cold values can be much lower still, as Si₃N₄'s was at 100 K.", "at_300_k_w_per_m_k": 0.572, "along_x_y_and_z_at_300_k_w_per_m_k": [0.499, 0.608, 0.61], "by_temperature_w_per_m_k": {"100 K": 0.291, "150 K": 0.396, "200 K": 0.474, "250 K": 0.53, "300 K": 0.572, "400 K": 0.626, "500 K": 0.656, "600 K": 0.675}}, "dielectric_response": {"method": "Perturbation theory in r²SCAN+rVV10 by our DFT code, on a shifted 2×2×2 mesh, with the ions' part from the harmonic modes at Γ. One soft mode can dominate that part in a cell.", "known_error": "These weren't themselves checked against measurements. In 356 oxide cells both constants were a median 2% above those of a method in VASP, whose static constant erred by about 25% against measured oxides. That one was 1.6 to 1.8 times too high for five of nine films with much La or Zr, and only 0.4 to 0.6 of the four highest measured constants, those of Nb₂O₅, SrTa₂O₆, LaLuO₃ and a bismuth borate.", "electronic_dielectric_constant": 4.44, "static_dielectric_constant": 22.1, "mean_born_charges_e": {"Al": 3.4, "Nb": 5.87, "O": -2.24, "Te": 4.33}}, "run_times": ["r²SCAN+rVV10 relaxation, perturbation theory with a field and Allen–Feldman sums in our DFT code (103 atoms): 789 s on 16 vCPUs (AMD EPYC)."]}